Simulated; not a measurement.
{"formula": "IrBrF2", "space_group": "C2/m", "property": "Bader charges", "method": {"name": "r²SCAN+rVV10, with Bader's analysis of the density", "program": "our DFT code", "known_error": "In our tests on over 100 crystals, our DFT code's and VASP's mean charges of an element differed by 0.01 e in the median, and by about 0.3 e at most, in perchlorates, where our DFT code's match a calculation with all the electrons."}, "notes": ["A Bader charge is not an oxidation state: in a salt it's usually smaller, and in an alloy it also counts how the atoms share the space.", "Our own script averages the atoms' charges, and gives any maximum of the density on a bond between two like atoms of a non-metal or metalloid to those atoms.", "The values leave out spin–orbit coupling.", "The remaining notes are on the crystal's structure and ground state.", "In our tests on compounds of Rh, Ir, Pd, Pt or Au with oxygen or a halogen, the gap in r²SCAN+rVV10 was typically 30 to 50% narrower than HSE06's, which may itself be too wide."], "structure": {"cell": {"a": 5.404, "b": 10.463, "c": 4.961, "beta": 99.02}, "sites": [["Ir", "4g", 0, 0.1712, 0], ["Br", "4i", 0.2249, 0, 0.2615], ["F", "8j", 0.2112, 0.315, 0.2147]], "relaxed_in": "r²SCAN+rVV10", "starting_structure": "a calculated one, made by putting other elements into a structure from the Materials Project or the Crystallography Open Database and relaxing it with the learned potential PET-OMat"}, "values": {"mean_charges_e": {"Ir": 1.33, "Br": -0.11, "F": -0.61}, "mean_basin_volumes_Å3": {"Ir": 15.3, "Br": 27.2, "F": 13.4}}, "ground_state": {"method": "r²SCAN+rVV10", "program": "our DFT code", "energy_above_hull_meV_per_atom": 57, "magnetic_order": "none"}, "run_times": {"this_property": ["Our DFT code, r²SCAN+rVV10 single point with Bader charges (8 atoms, 288 k-points): 24 s on 4 vCPUs (Intel Xeon)."]}}